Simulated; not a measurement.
{"formula": "C13H12N4O2", "space_group": "P2_1/m", "property": "effective masses", "method": {"name": "r²SCAN+rVV10 without spin–orbit coupling or phonons, as the bare bands' conductivity masses, averaged over each edge's carriers at 300 K", "program": "The DFT code and BoltzTraP2 26.3.1"}, "notes": ["A carrier's mass is the harmonic mean over directions.", "The distance to the next band is the least at one k-point, among the states within 0.1 eV of the edge.", "A density-of-states mass gives the effective density of states at 300 K, and can lie under the conductivity mass where a band isn't parabolic.", "Coordinates of k are in the reciprocal axes of the conventional cell."], "caution": "Some of these results are doubtful; see the notes after them.", "structure": {"cell": {"a": 7.718, "b": 6.19, "c": 12.203, "beta": 94.91}, "sites": [["C", "2e", 0.0182, 0.25, 0.4872], ["C", "2e", 0.0575, 0.25, 0.6006], ["C", "2e", 0.2434, 0.25, 0.6456], ["C", "2e", 0.4287, 0.25, 0.2587], ["C", "2e", 0.4274, 0.25, 0.9171], ["C", "2e", 0.5893, 0.25, 0.1012], ["C", "2e", 0.5899, 0.25, 0.9853], ["C", "2e", 0.7462, 0.25, 0.1674], ["C", "2e", 0.7305, 0.25, 0.5118], ["C", "2e", 0.7501, 0.25, 0.9394], ["C", "2e", 0.7692, 0.25, 0.6256], ["C", "2e", 0.9025, 0.25, 0.119], ["C", "2e", 0.905, 0.25, 0.005], ["H", "2e", 0.0276, 0.25, 0.9683], ["H", "2e", 0.1225, 0.25, 0.4329], ["H", "2e", 0.1545, 0.25, 0.7979], ["H", "2e", 0.2916, 0.25, 0.2735], ["H", "2e", 0.3076, 0.25, 0.9586], ["H", "2e", 0.5963, 0.25, 0.4779], ["H", "2e", 0.6645, 0.25, 0.6796], ["H", "2e", 0.7488, 0.25, 0.2562], ["H", "2e", 0.7507, 0.25, 0.8508], ["H", "2e", 1.0237, 0.25, 0.171], ["H", "4f", 0.4909, 0.1048, 0.2948], ["O", "2e", 0.3632, 0.25, 0.5856], ["O", "2e", 0.4321, 0.25, 0.1421], ["N", "2e", 0.2642, 0.25, 0.757], ["N", "2e", 0.4245, 0.25, 0.8113], ["N", "2e", 0.8548, 0.25, 0.4423], ["N", "2e", 0.9328, 0.25, 0.6703]], "relaxed_in": "r²SCAN+rVV10", "starting_structure": "a measured one from the Crystallography Open Database"}, "values": {"electron_mass_mₑ": 1.9, "electron_masses_by_direction_mₑ": {"at 22° from [101]": 1.2, "along b": 2.5, "at 3° from [10−1]": 3.0}, "electron_density_of_states_mass_mₑ": 1.8, "effective_density_of_conduction_states_at_300_K_per_cm3": 6.2e+19, "conduction_bottom_at": "zone-boundary point k = (0.5, 0, −0.5)", "distance_to_the_next_conduction_band_eV": 0.58, "hole_mass_mₑ": 4.4, "hole_masses_by_direction_mₑ": {"along b": 2.7, "at 3° from the normal to the bc plane": 3.6, "at 3° from c": 24}, "hole_density_of_states_mass_mₑ": 3.8, "effective_density_of_valence_states_at_300_K_per_cm3": 1.9e+20, "valence_top_at": "zone-boundary point k = (0.5, 0, −0.5)", "distance_to_the_next_valence_band_eV": 0.2}, "ground_state": {"method": "r²SCAN+rVV10", "program": "dft", "energy_above_hull_meV_per_atom": 278, "magnetic_order": "none"}, "notes_on_the_results": {"notes": ["The remaining notes are on the crystal's structure and ground state.", "In our tests on crystals of molecules, so narrow a gap in r²SCAN+rVV10 was typically 25 to 40% narrower than HSE06's, which may itself be too narrow."], "on_the_method": {"known_error": "We have no test on crystals of molecules or on bands as narrow as its holes', whose masses depend strongly on the functional, and whose real carriers often hop as small polarons."}}, "run_times": {"this_property": ["r²SCAN+rVV10 single point with band energies, 5 runs (62 atoms, 18 k-points): from 19 s (bands at 35 k-points) to 67 s (bands at 177 k-points) on 16 vCPUs, summing to 3.0 min.", "BoltzTraP2, band interpolation and Boltzmann transport (62 atoms, 4 bands, 391 irreducible k-points): 3 s on 4 vCPUs (AMD EPYC).", "Together these used 48 vCPU-minutes."]}}